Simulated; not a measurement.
{"property": "formation energy and charge levels of a defect in a 2D semiconductor or insulator", "host": "monolayer SnS₂ (1T)", "formula": "SnS2", "defect": "In on a site of S", "symbol": "In_S", "series": ["Atoms on a site of S, in monolayer SnS₂, with what is put in changing", "Monolayers with In on the site of an anion, with the host changing"], "method": "Plane-wave PAW DFT in our DFT code, on a free-standing monolayer that repeats only in its plane, with no symmetry and no vibrations. r²SCAN+rVV10 made 81 rough relaxations in a cell of 36 sites at one k-point, from different sites, remade bonds, random moves and net spins, and from the lowest neutral shapes among 120 relaxations in the learned potential PET-MAD and in another. r²SCAN+rVV10 relaxed the lowest few at each charge in the main cell of 108 sites at Γ, and HSE06, which has no dispersion here, relaxed the lowest few of those, and each charge's shape at the next. r²SCAN+rVV10 also tried HSE06's lowest. rev-vdW-DF2 relaxed only r²SCAN+rVV10's lowest, or failing that HSE06's. Each of these three functionals has its own lattice, which is held. Forces were brought under 0.025 eV/Å. The charges from −2 to +2 were tried. The screened hybrid is a single point on HSE06's structure. It is r²SCAN with a share of exact exchange that follows the sheet's calculated screening, from 13% at short range to 100% at long range. Spin–orbit coupling is only in the values that name it, which are single points with any moment along the normal. Each listed charge's lowest state in the main cell was tested by our DFT code's search for lower electronic states. A charged cell is corrected to a lone defect by our own form of the dielectric-slab correction (after Komsa and others, Phys. Rev. X 4, 031044), with r²SCAN+rVV10's static polarisabilities and the far atoms' potentials.", "lab_check_and_known_error": "This kind missed its lab check for levels, sites and ionisation energies, and passed it for the type of doping. The levels were measured by tunnelling in Mo and W dichalcogenides on substrates, while these sheets are free, and are themselves uncertain by 0.1 to 0.35 eV. With spin–orbit shifts added, HSE06's one-electron levels missed 21 measured depths by 0.30 eV on average (14% of the gap, against a mark of 10%), mostly by being shallower, and ordered 87% of clearly different pairs rightly. Its charge transition levels missed 12 by 0.29 eV (15%), the screened hybrid's by 0.27 (14%), and both ordered only 55% rightly. HSE06 had the measured type of doping in 24 of 26 cases, and the site, shape or spin in 10 of 14, some of them measured on thicker crystals, and two hosts' ionisation energies missed by 3% on average. Before doubtful measurements were set aside those were 25 of 29, 10 of 15 and, for three hosts, 6%. No formation energy was checked against a measurement. In r²SCAN+rVV10, and mostly in Mo and W dichalcogenides, a cell about twice as large moved formation energies and levels by 0.02 eV on average (under 1% of the mean energy or gap), though a shallow carrier's can move by 0.2. In that functional VASP repeated 49 formation energies to 0.02 eV on average (0.7% of their mean size), and 99 levels to under 0.01 eV (0.3% of the gap). In 59 cases from across this kind, a search with three times the starts found an HSE06 state that was over 0.1 eV lower (4% of a typical gap) at 10 of 195 charges, by up to 0.85 eV, though at none in a Mo or W dichalcogenide.", "definitions": "A defect counts as named while its guests stay near their sites and no other atom leaves its own by most of a bond. Other defects of the same atoms, such as swaps, weren't searched in full. Charge transition levels are thermodynamic, between the lowest shapes and spins found at each charge, and include the weakly screened energy of charging a sheet in vacuum. Of the band gaps, only the screened hybrid's and G₀W₀'s have that energy too, so a level just beyond another method's edge (a negative depth) can be inside a free sheet's gap. The screened hybrid's depths can be a few tenths of an eV too large, as its gap is mostly wider than G₀W₀'s and lacks spin–orbit coupling. A substrate or a dielectric would narrow the gap, and make donors and acceptors shallower. A carrier spreads over the cell if its mean weight on the outer half of the atoms is over 60% of that on all. A charge that is only such a carrier isn't counted, and a method that doesn't hold a charge has no value for its levels. A defect that is positive at mid-gap acts as a donor, and one that is negative as an acceptor, while a neutral one may still be a deep trap. There two charges are given where a level lies within 0.1 eV, and a neutral defect's spread carrier counts as given up. The screening length is 2π times the in-plane polarisability. One-electron levels are Kohn–Sham eigenvalues above that method's valence band, aligned by the far atoms with no charge correction. They're among the ten bands on either side of the last filled one, less those that spread over the cell. Without spin or spin–orbit coupling each holds two electrons. HSE06's solid reservoirs have r²SCAN+rVV10's cells, which are scaled to its own minimum unless they hold layers, chains or molecules. In a limit that is rich in one of the host's elements, the monolayer sets the other's, and no further compound is considered. A method in which the monolayer is unstable against its elements has no such limits. Heights count from the bent sheet, and nearest atoms are in Å from the defect's middle, with z along the normal. Moments are Hirshfeld's. A small v is a vacancy.", "notes": ["In HSE06 and r²SCAN+rVV10 neutral In_S is metastable, since the same atoms are lower as another defect, which is described at the end. No barrier between them was calculated, and no other neutral value is of that form.", "At the charge +2 the atoms ended in HSE06 as another defect than when neutral, or didn't settle, so the levels and the stable charges leave it out.", "In HSE06 the level to the charge -2 lies well inside the conduction band, and isn't listed."], "host_values": {"lattice_constants_Å": {"HSE06": [3.66], "r²SCAN+rVV10": [3.655], "rev-vdW-DF2": [3.683]}, "bonds_in_HSE06_Å": {"Sn–S": [2.56]}, "band_gap_eV": {"HSE06": 2.52, "screened hybrid": 3.58, "r²SCAN+rVV10": 1.95, "rev-vdW-DF2": 1.48, "r²SCAN+rVV10 with spin–orbit coupling": 1.96, "G₀W₀ from r²SCAN, on HSE06's structure": 3.38}, "valence_band_from_the_vacuum_eV": {"HSE06": -7.44, "screened hybrid": -8.03, "r²SCAN+rVV10": -7.11, "rev-vdW-DF2": -6.95, "r²SCAN+rVV10 with spin–orbit coupling": -7.11}, "static_screening_length_in_r²SCAN+rVV10_Å": 46.2, "carriers_trapped_by_the_perfect_sheet": {"about": "In the same cells and methods, the sheet with no defect was searched for a pair of holes or of electrons that traps itself, from joined atoms and broken bonds, and in HSE06 for a single carrier, from a few distortions. A positive depth means that they are lower trapped than in the band, and a negative one that the state is metastable. No barrier to trapping was calculated, and none of this was checked against a measurement.", "states": [{"carriers": "two holes", "structure_in_HSE06": "Of the host's atoms, these have drawn together: S–S from 3.66 to 2.11 Å. Of the host's atoms, these have drawn apart: S–Sn from 2.56 to 3.73 Å and S–Sn from 2.56 to 3.74 Å. The sheet bends by 0.2 Å across the cell.", "transition": "(+2/0)", "above_the_valence_band_eV": {"HSE06": 0.08, "screened hybrid": 0.51, "r²SCAN+rVV10": -0.37}}]}, "formation_energy_eV_per_formula_unit": {"HSE06": -1.36, "r²SCAN+rVV10": -1.38, "rev-vdW-DF2": -1.11}}, "formation_energy_when_neutral_eV": {"caution": "Some of these results are doubtful; see the notes after them.", "from solid In (I4/mmm) and α-S": {"HSE06": 2.1, "r²SCAN+rVV10": 2.27, "rev-vdW-DF2": 1.55}, "on the two limits": "They are lower bounds, since a guest's own compounds with the host's elements may form first, which can raise them by several eV.", "Sn-rich, with In from solid In (I4/mmm)": {"HSE06": 1.42, "r²SCAN+rVV10": 1.58, "rev-vdW-DF2": 1.0}, "S-rich, with In from solid In (I4/mmm)": {"HSE06": 2.1, "r²SCAN+rVV10": 2.27, "rev-vdW-DF2": 1.55}, "notes_on_the_results": {"caution": ["At the charge 0 the same atoms were 0.2 eV lower as another defect, in HSE06, which isn't counted."]}}, "charge_with_the_Fermi_level_at_mid_gap": {"HSE06": "+1", "screened hybrid": "+1", "r²SCAN+rVV10": "+1", "rev-vdW-DF2": "+1"}, "charges_stable_within_the_gap": {"HSE06": [1, 0, -1], "screened hybrid": [1, 0, -1]}, "charge_transition_levels": [{"transition": "(+1/0)", "caution": "Some of these results are doubtful; see the notes after them.", "from_the_vacuum_eV": {"HSE06": -5.63, "screened hybrid": -5.74, "r²SCAN+rVV10": -5.73, "rev-vdW-DF2": -5.88, "r²SCAN+rVV10 with spin–orbit coupling": -5.73}, "above_the_valence_band_eV": {"HSE06": 1.81, "screened hybrid": 2.28, "r²SCAN+rVV10": 1.38, "rev-vdW-DF2": 1.07, "r²SCAN+rVV10 with spin–orbit coupling": 1.38}, "below_the_conduction_band_eV": {"HSE06": 0.71, "screened hybrid": 1.3, "r²SCAN+rVV10": 0.57, "rev-vdW-DF2": 0.42, "r²SCAN+rVV10 with spin–orbit coupling": 0.57}, "notes_on_the_results": {"caution": ["At the charge +1 the same atoms were 0.3 eV lower as another defect, in HSE06, which isn't counted. At the charge 0 the same atoms were 0.2 eV lower as another defect, in HSE06, which isn't counted."]}}, {"transition": "(0/-1)", "caution": "Some of these results are doubtful; see the notes after them.", "from_the_vacuum_eV": {"HSE06": -5.26, "screened hybrid": -5.29, "r²SCAN+rVV10": -5.24, "rev-vdW-DF2": -5.47, "r²SCAN+rVV10 with spin–orbit coupling": -5.24}, "above_the_valence_band_eV": {"HSE06": 2.18, "screened hybrid": 2.74, "r²SCAN+rVV10": 1.87, "rev-vdW-DF2": 1.48, "r²SCAN+rVV10 with spin–orbit coupling": 1.87}, "below_the_conduction_band_eV": {"HSE06": 0.35, "screened hybrid": 0.85, "r²SCAN+rVV10": 0.08, "rev-vdW-DF2": 0.0, "r²SCAN+rVV10 with spin–orbit coupling": 0.09}, "notes_on_the_results": {"caution": ["At the charge 0 the same atoms were 0.2 eV lower as another defect, in HSE06, which isn't counted."]}}], "agreement_of_the_methods": "HSE06, r²SCAN+rVV10 and rev-vdW-DF2 agree on the sign of the formation energy from the elements, and span 0.72 eV, or 32% of the largest. HSE06, screened hybrid, r²SCAN+rVV10 and rev-vdW-DF2 agree on its charge at mid-gap. From the vacuum, the 4 functionals' (+1/0) levels span 0.25 eV, or 10% of HSE06's gap. From the vacuum, the 4 functionals' (0/-1) levels span 0.23 eV, or 9% of HSE06's gap.", "states": [{"charge": 1, "method": "HSE06", "net_spin_μB": 0, "structure": "One In lies 1.82 Å beyond the sheet's outer plane of atoms, bridging two atoms, with 2 S at 2.85 and 3.03 Å and 1 Sn at 3.36 Å. A site of S is empty, and around it Sn–Sn is 3.74, 3.77 and 4.13 Å, against 3.66 Å in the perfect sheet. The sheet bends by 0.3 Å across the cell.", "Bader_charges_e": ["In +0.72"], "one_electron_levels_in_the_gap_eV": {"HSE06": ["0.82: filled, 63% on S, 30% on Sn, 6% on In"], "r²SCAN+rVV10 with spin–orbit coupling": ["0.77 (×2): filled"]}, "charge_correction_eV": 0.72, "nearest_atoms": ["In -0.73 -0.47 3.26", "Sn 0.78 -1.45 0.42", "S -1.41 -2.77 1.71", "Sn -1.32 1.56 -0.47", "Sn 2.81 1.57 -0.44", "S -2.86 0.53 1.34", "S -1.08 3.46 1.18", "S 2.53 3.48 1.20", "S 4.35 0.56 1.34", "S 2.60 -0.64 -1.45", "S 0.74 2.47 -1.64", "S -1.18 -0.64 -1.51", "S 2.77 -2.73 1.68"], "next_states_found": [{"higher_by_eV": {"HSE06": 0.2}, "net_spin_μB": 0, "structure": "One In lies 1.62 Å outwards and 1.16 Å sideways from a site of S, with 2 S at 3.04 Å. From it, that site's other neighbours are 3 Sn at 3.92 and 4.03 (×2) Å. The sheet bends by 0.3 Å across the cell."}]}, {"charge": 0, "method": "HSE06", "net_spin_μB": 1, "structure": "One In lies 1.59 Å beyond the sheet's outer plane of atoms, with 2 S at 2.92 Å and 1 Sn at 3.11 Å. A site of S is empty, and around it Sn–Sn is 3.43, 3.74 and 3.97 Å, against 3.66 Å in the perfect sheet. Of the host's atoms, these have drawn apart: S–Sn from 2.56 to 3.05 Å. The sheet bends by 0.2 Å across the cell.", "largest_moments_μB": ["Sn 0.29", "S 0.14", "S 0.14", "S 0.13", "S 0.10"], "Bader_charges_e": ["In +0.65"], "one_electron_levels_in_the_gap_eV": {"HSE06": ["0.06: up, filled, 69% on S, 25% on In, 7% on Sn", "0.76: up, filled, 62% on S, 30% on Sn, 8% on In", "1.51: up, filled, 63% on S, 37% on Sn", "0.05: down, filled, 85% on S, 8% on In, 7% on Sn", "0.08: down, filled, 76% on S, 17% on In, 7% on Sn", "0.87: down, filled, 61% on S, 31% on Sn, 8% on In", "2.36: down, empty, 63% on S, 36% on Sn"], "r²SCAN+rVV10 with spin–orbit coupling": ["0.02: filled", "0.05: filled", "0.71: filled", "0.80: filled", "1.36: filled", "1.80: empty"]}, "nearest_atoms": ["In 0.01 -0.85 3.01", "Sn -0.08 -1.04 -0.09", "Sn -1.91 1.86 -0.10", "S 2.06 -2.38 1.61", "S -2.06 -2.41 1.65", "Sn 2.03 2.02 -0.52", "S 3.54 0.95 1.25", "S 1.84 3.89 1.21", "S -1.79 4.06 1.39", "S -3.73 0.83 1.49", "S 0.03 2.96 -1.65", "S 1.91 -0.20 -1.64", "S -2.04 -0.30 -1.59"], "next_states_found": [{"higher_by_eV": {"HSE06": 0.07}, "net_spin_μB": 1, "structure": "One In lies 1.54 Å beyond the sheet's outer plane of atoms, with 2 S at 2.86 and 3.00 Å and 1 Sn at 3.25 Å. A site of S is empty, and around it Sn–Sn is 3.46, 3.77 and 3.94 Å, against 3.66 Å in the perfect sheet. The sheet bends by 0.2 Å across the cell."}, {"higher_by_eV": {"HSE06": 0.08}, "net_spin_μB": 1, "structure": "One In lies 1.52 Å beyond the sheet's outer plane of atoms, bridging two atoms, with 1 S at 2.80 Å and 1 Sn at 3.17 Å. A site of S is empty, and around it Sn–Sn is 3.43, 3.80 and 3.96 Å, against 3.66 Å in the perfect sheet. Of the host's atoms, these have drawn apart: S–Sn from 2.56 to 3.05 Å. The sheet bends by 0.2 Å across the cell."}]}, {"charge": -1, "method": "HSE06", "net_spin_μB": 0, "structure": "One In lies 1.35 Å beyond the sheet's outer plane of atoms, with 2 S at 2.90 Å and 1 Sn at 3.05 Å. A site of S is empty, and around it Sn–Sn is 3.37, 3.79 and 3.89 Å, against 3.66 Å in the perfect sheet. Of the host's atoms, these have drawn apart: S–Sn from 2.56 to 3.07 Å and S–Sn from 2.56 to 3.18 Å. The sheet bends by 0.2 Å across the cell.", "Bader_charges_e": ["In +0.59"], "one_electron_levels_in_the_gap_eV": {"HSE06": ["0.17: filled, 92% on S, 8% on Sn", "0.21: filled, 63% on S, 29% on In, 7% on Sn", "0.88: filled, 59% on S, 27% on Sn, 14% on In", "1.40: filled, 63% on S, 35% on Sn"], "r²SCAN+rVV10 with spin–orbit coupling": ["0.16 (×4): filled", "0.82 (×2): filled", "1.31 (×2): filled"]}, "charge_correction_eV": 0.54, "nearest_atoms": ["In 0.02 -0.81 2.77", "Sn -1.78 1.76 0.33", "Sn -0.13 -1.11 -0.26", "S 2.10 -2.45 1.59", "S -2.08 -2.48 1.67", "Sn 2.00 2.01 -0.57", "S 3.50 0.91 1.21", "S 1.86 3.87 1.23", "S 0.04 2.99 -1.63", "S -1.77 4.21 1.57", "S 1.90 -0.22 -1.70", "S -2.12 -0.36 -1.56", "S -3.88 0.68 1.67"], "next_states_found": [{"higher_by_eV": {"HSE06": 0.41}, "net_spin_μB": 2, "structure": "One In lies 1.34 Å beyond the sheet's outer plane of atoms, with 2 S at 2.90 Å and 1 Sn at 3.06 Å. A site of S is empty, and around it Sn–Sn is 3.50 (×2) and 3.73 Å, against 3.66 Å in the perfect sheet. Of the host's atoms, these have drawn apart: S–Sn from 2.56 to 3.12 Å (×2). The sheet bends by 0.1 Å across the cell."}]}], "lowest_neutral_shapes_of_the_search": [{"method": "r²SCAN+rVV10, roughly, in the small cell", "above_the_lowest_eV": 0.0, "net_spin_μB": 1, "structure": "One In lies 1.42 Å beyond the sheet's outer plane of atoms, in a hollow, with 2 S at 2.89 and 2.93 Å and 1 Sn at 3.03 Å. A site of S is empty, and around it Sn–Sn is 3.40, 3.68 and 3.88 Å, against 3.66 Å in the perfect sheet. Of the host's atoms, these have drawn apart: S–Sn from 2.57 to 3.07 Å."}, {"method": "r²SCAN+rVV10, roughly, in the small cell", "above_the_lowest_eV": 0.06, "net_spin_μB": 1, "structure": "One In lies 1.26 Å outwards and 1.16 Å sideways from a site of S, with 1 S at 2.94 Å and 1 Sn at 3.16 Å. From it, that site's other neighbours are 2 Sn at 3.55 and 4.41 Å. The sheet bends by 0.2 Å across the cell."}, {"method": "r²SCAN+rVV10, roughly, in the small cell", "above_the_lowest_eV": 0.08, "net_spin_μB": 1, "structure": "One In lies 1.36 Å outwards and 1.25 Å sideways from a site of S, with 1 S at 2.89 Å and 1 Sn at 3.12 Å. From it, that site's other neighbours are 2 Sn at 3.53 and 4.80 Å."}, {"method": "r²SCAN+rVV10, roughly, in the small cell", "above_the_lowest_eV": 0.12, "net_spin_μB": 1, "structure": "One In lies 1.28 Å outwards and 1.08 Å sideways from a site of S, with 1 S at 2.90 Å and 2 Sn at 3.19 and 3.39 Å. From it, that site's other neighbours are 1 Sn at 4.49 Å. The sheet bends by 0.2 Å across the cell."}], "the_same_neutral_atoms_as_another_defect": {"lower_by_eV": {"HSE06": 0.22, "r²SCAN+rVV10": 0.37}, "method": "HSE06", "net_spin_μB": 1, "structure": "One Sn lies 1.45 Å beyond the sheet's outer plane of atoms, in line with a site of Sn along the normal, with 3 S at 2.59 (×2) and 2.61 Å. One In lies 0.75 Å along the normal and 0.70 Å sideways from a site of Sn, with 3 S at 2.60 (×2) and 2.84 Å and 2 Sn at 3.11 and 3.19 Å. From it, that site's other neighbours are 2 S at 3.26 and 3.88 Å. A site of S is empty, and around it Sn–Sn is 3.65 Å, against 3.66 Å in the perfect sheet. Those two sites are 2.56 Å apart. The sheet bends by 0.1 Å across the cell."}, "run_times": ["r²SCAN+rVV10 single point in our DFT code (36 atoms): 12 s on 4 vCPUs (AMD EPYC).", "r²SCAN+rVV10 rough relaxations of the search, up to eight in turn, in our DFT code, 17 runs (36 atoms): 59 to 1,965 s each on 4 vCPUs (AMD EPYC 9755).", "relaxations with a learned potential, and not DFT (36 atoms): 8 s on one shared H100.", "relaxations with the learned potential PET-MAD, and not DFT (36 atoms): 68 s on 16 vCPUs (Intel Xeon).", "r²SCAN+rVV10 single point in our DFT code, 7 runs (108 atoms): 27 to 135 s each on 16 vCPUs (AMD EPYC, AMD EPYC 9755, Intel Xeon 6975P-C).", "r²SCAN+rVV10 relaxation in our DFT code, 17 runs (108 atoms): 120 to 1,085 s each on 16 vCPUs (AMD EPYC 9755, Intel Xeon 6975P-C, Intel Xeon Platinum 8259CL).", "HSE06 single point in our DFT code (108 atoms): 14 s on one H100.", "HSE06 relaxation in our DFT code, 22 runs (108 atoms): 13 to 50 s each on one H100.", "r²SCAN+rVV10 search for a lower electronic state in our DFT code, 7 runs (108 atoms): 151 to 400 s each on 16 vCPUs (AMD EPYC 9755, Intel Xeon 6975P-C, Intel Xeon Platinum 8259CL).", "HSE06 search for a lower electronic state in our DFT code, 7 runs (108 atoms): 25 to 34 s each on one H100.", "screened hybrid single point in our DFT code (108 atoms): 26 s on one H200.", "screened hybrid single point with a search for a lower electronic state in our DFT code, 5 runs (108 atoms): 38 to 77 s each on one H100.", "rev-vdW-DF2 single point in our DFT code (108 atoms): 23 s on 16 vCPUs (AMD EPYC).", "rev-vdW-DF2 relaxation with a search for a lower electronic state in our DFT code, 5 runs (108 atoms): 94 to 342 s each on 16 vCPUs (AMD EPYC 9755, Intel Xeon 6975P-C).", "r²SCAN+rVV10 spin–orbit single point in our DFT code (108 atoms): 13 s on one H200.", "r²SCAN+rVV10 spin–orbit single point with a search for a lower electronic state in our DFT code, 5 runs (108 atoms): 12 to 34 s each on one H100."]}